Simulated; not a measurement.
{"formula": "Mg2NbVO6", "space_group": "R3", "property": "relaxed structure and formation energy", "method": {"name": "r²SCAN+U (U = 1 eV on V)", "program": "dft", "known_error": "On oxides and halides with a U in our tests, it missed measured formation enthalpies by 0.03 eV per atom and volumes by 1% on average. Its competing phases and elements may have used one too. Put on one zero, their energies agreed within 0.13 meV per atom in nine of ten, but about one magnetic run in fifty ended in another state."}, "notes": ["A learned potential took the relaxation's first steps, and DFT finished it. No distortion of lower symmetry was looked for, except any that an order of spins or orbitals brings, so the crystal may be unstable against one.", "The hull is built from a list of measured and predicted phases of these elements, in the same method. Most of those were relaxed by a learned potential and then loosely by DFT, which in a few left the potential's cell as it was.", "The energies of the metals with a U, and of O₂, F₂ and Cl₂, each have a shift that is fitted to measured formation enthalpies.", "A label such as Mg1 counts that element's sites, in the structure's order.", "The formation energy is relative to hcp Mg, bcc Nb, V's fitted energy and O₂'s fitted energy.", "Our list of phases has no other structure of this formula, so none was compared.", "Its gap is called direct or indirect in the zone of the magnetic cell, which is twice as large as the crystal's primitive cell and folds its bands.", "In our tests on oxides, the gap in r²SCAN with a U missed measured ones by 0.5 eV on average, and was about as often too wide as too narrow.", "r²SCAN+U can choose the wrong magnetic order, or give one to a crystal that really has none."], "caution": "Some of these results are doubtful; see the notes after them.", "values": {"formation_energy_eV_per_atom": -2.915, "energy_above_hull_meV_per_atom": 39, "band_gap_eV": 1.44, "gap_is_direct": false, "least_direct_gap_eV": 1.54, "density_g_per_cm3": 4.53, "volume_Å3_per_atom": 10.57, "magnetic_order": "antiferromagnetic", "kind_of_order_is_decided_in_this_method": true, "net_moment_μB_per_formula_unit": 0.0, "dimensions_of_bonding": 3, "is_polar": true, "nearest_neighbours_Å": {"Nb–O": 1.93, "V–O": 1.97, "Mg–O": 2.01}, "neighbours": {"Mg1": "6 O (3 at 2.06 and 3 at 2.15 Å) [MgO₆ octahedron, angles 77 to 104°]", "Mg2": "6 O (3 at 2.01 and 3 at 2.21 Å) [MgO₆ octahedron, angles 76 to 107°]", "Nb": "6 O (3 at 1.93 and 3 at 2.07 Å) [NbO₆ octahedron, angles 81 to 99°]", "V": "6 O (3 at 1.97 and 3 at 2.11 Å) [VO₆ octahedron, angles 81 to 99°]", "O1": "1 Nb at 1.93 Å, 2 Mg at 2.06 and 2.21 Å and 1 V at 2.11 Å", "O2": "1 V at 1.97 Å, 2 Mg at 2.01 and 2.15 Å and 1 Nb at 2.07 Å"}, "shortest_distances_of_other_pairs_Å": {"Mg–Nb": 2.87, "Mg–V": 2.95, "Mg–Mg": 3.72, "Nb–V": 3.76}, "lowest_mixture_of_other_formulas": [{"formula": "Mg4Nb2O9", "space_group": "P-3c1", "share_of_atoms": 0.5, "formation_energy_eV_per_atom": -3.09, "structure_is_from": "the Materials Project"}, {"formula": "MgV2O4", "space_group": "I4_1/a", "share_of_atoms": 0.35, "formation_energy_eV_per_atom": -2.7, "structure_is_from": "the Materials Project"}, {"formula": "MgNb2O6", "space_group": "Pbcn", "share_of_atoms": 0.15, "formation_energy_eV_per_atom": -3.091, "structure_is_from": "the Materials Project"}], "energy_above_that_mixture_meV_per_atom": 39}, "structure": {"cell": {"a": 5.138, "c": 13.877}, "sites": [["Mg", "3a", 0, 0, 0], ["Mg", "3a", 0, 0, 0.4945], ["Nb", "3a", 0, 0, 0.2069], ["V", "3a", 0, 0, 0.7071], ["O", "9b", 0.0396, 0.3485, 0.2728], ["O", "9b", 0.042, 0.6856, 0.7743]], "relaxed_in": "r²SCAN+U (U = 1 eV on V)", "before_relaxation": {"source": "a calculated one from the Alexandria database", "space_group": "R3", "cell": {"a": 5.208, "c": 14.088}, "sites": [["Mg", "3a", 0, 0, 0], ["Mg", "3a", 0, 0, 0.4931], ["Nb", "3a", 0, 0, 0.2063], ["V", "3a", 0, 0, 0.7058], ["O", "9b", 0.0389, 0.3489, 0.2724], ["O", "9b", 0.0414, 0.6841, 0.7738]]}}, "notes_on_the_results": {"notes": ["Through its 6 O, Mg1 shares a face with 1 Nb, edges with 3 V, and corners with 6 Mg (Mg–O–Mg 126°) and 3 Nb. Through its 6 O, Mg2 shares a face with 1 V, edges with 3 Nb, and corners with 6 Mg (Mg–O–Mg 126°) and 3 V. Through its 6 O, Nb shares a face with 1 Mg, edges with 3 Mg, and corners with 3 Mg and 6 V. Through its 6 O, V shares a face with 1 Mg, edges with 3 Mg, and corners with 3 Mg and 6 Nb.", "Occupations of the d shells' natural orbitals, out of 1 for each spin, with U = 1 eV on V: V, majority 0.98 × 2, 0.24 × 2, 0.14 and minority 0.21 × 2, 0.10, 0.08 × 2.", "The electrons with a U may settle in several states, and this is the lowest that a search found in this cell."]}, "run_times": {"relaxation_and_ground_state": ["The learned potential PET-OMat, first guess at the structure, which DFT may not use (10 atoms): 9 s on 4 vCPUs (Intel Xeon).", "r²SCAN+U single point, 9 runs: from 6 s (10 atoms, 98 k-points, light settings) to 19 s (20 atoms, 24 k-points, spin-polarised, light settings) on 4 vCPUs (AMD EPYC), summing to 1.9 min.", "r²SCAN+U single point, 4 runs (spin-polarised): from 14 s (20 atoms, 54 k-points, light settings) to 69 s (20 atoms, 216 k-points) on 16 vCPUs (AMD EPYC), summing to 1.9 min.", "r²SCAN+U search for the lowest filling of the orbitals, 2 runs (spin-polarised, light settings): 22 s (20 atoms, 12 k-points) and 28 s (10 atoms, 3×3×3 k-mesh) on 4 vCPUs (AMD EPYC).", "r²SCAN+U relaxation (10 atoms, 98 k-points, spin-polarised, 6 steps): 13 s on 16 vCPUs (AMD EPYC).", "r²SCAN+U single point with band energies, 3 runs (20 atoms, 216 k-points, spin-polarised): from 60 s (bands at 30 k-points) to 72 s (bands at 133 k-points) on 16 vCPUs (AMD EPYC), summing to 3.3 min.", "Together these used 98 vCPU-minutes."]}}